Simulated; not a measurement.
{"formula": "Cs2SnI5Br", "space_group": "I4mm", "property": "effective masses", "method": {"name": "r²SCAN+rVV10 without spin–orbit coupling or phonons, as the bare bands' conductivity masses, averaged over each edge's carriers at 300 K", "program": "The DFT code and BoltzTraP2 26.3.1"}, "notes": ["A carrier's mass is the harmonic mean over directions.", "The distance to the next band is the least at one k-point, among the states within 0.1 eV of the edge.", "Spin–orbit coupling on its heavy atoms can change the masses markedly."], "caution": "Some of these results are doubtful; see the notes after them.", "values": {"electron_mass_mₑ": 0.25, "electron_masses_by_direction_mₑ": {"in the ab plane": 0.24, "along c": 0.27}, "electron_density_of_states_mass_mₑ": 0.23, "effective_density_of_conduction_states_at_300_K_per_cm3": 2.8e+18, "conduction_bottom_at": "Γ", "distance_to_the_next_conduction_band_eV": 3.94, "hole_mass_mₑ": 1.0, "hole_masses_by_direction_mₑ": {"in the ab plane": 0.7, "along c": 17}, "hole_density_of_states_mass_mₑ": 2.0, "effective_density_of_valence_states_at_300_K_per_cm3": 7.3e+19, "valence_top_at": "Γ", "distance_to_the_next_valence_band_eV": 0.03}, "structure": {"cell": {"a": 8.16, "c": 11.427}, "sites": [["Cs", "4b", 0, 0.5, 0], ["Sn", "2a", 0, 0, 0.2482], ["I", "2a", 0, 0, 0.4995], ["I", "8c", 0.2485, 0.2485, 0.2492], ["Br", "2a", 0, 0, 0.0166]], "relaxed_in": "r²SCAN+rVV10", "starting_structure": "a calculated one from the Alexandria database"}, "ground_state": {"method": "r²SCAN+rVV10", "program": "dft", "energy_above_hull_meV_per_atom": 6, "magnetic_order": "none"}, "notes_on_the_results": {"notes": ["The gap of these bands, 0.36 eV, is well under HSE06's with spin–orbit coupling, 0.75, so a light band's mass is probably too light.", "The remaining notes are on the crystal's structure and ground state.", "In r²SCAN+rVV10, a gap as narrow as this crystal's is often half the real one, or less."], "on_the_method": {"known_error": "These bands' gap is far from HSE06's, which our tests don't cover, and a light band's mass can then be off by a factor of two or more."}}, "run_times": {"this_property": ["r²SCAN+rVV10 single point with band energies (9 atoms, 75 k-points, bands at 18 k-points): 30 s on 4 vCPUs (Intel Xeon).", "r²SCAN+rVV10 single point with band energies, 5 runs (9 atoms, 75 k-points): from 16 s (bands at 46 k-points) to 81 s (bands at 250 k-points) on 16 vCPUs (Intel Xeon), summing to 3.6 min.", "BoltzTraP2, band interpolation and Boltzmann transport (9 atoms, 5 bands, 398 irreducible k-points): 14 s on 4 vCPUs (AMD EPYC).", "Together these used 60 vCPU-minutes."]}}